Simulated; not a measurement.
{"formula": "SrCaHgPb", "space_group": "F-43m", "property": "band gap", "method": {"name": "HSE06, without phonons or spin–orbit coupling, but for the values that name the coupling", "program": "dft", "known_error": "In our tests on 27 semiconductors to which it gave under 1 eV, HSE06 missed the measured gap by 0.2 eV on average."}, "notes": ["HSE06's band edges were sought on its k-mesh, at points where the ground state's bands lie at or near their edges, and where its own levels pointed to a narrower gap. So a place that symmetry doesn't fix is usually taken from those bands, and is only rough.", "The change that spin–orbit coupling makes to the gap is from HSE06 made self-consistent with it.", "In our tests on 16 gaps under 4 eV, HSE06 with the coupling was 0.2 eV narrower than measured on average, and it can be 1 eV narrower in an ionic crystal.", "Coordinates of k are in the reciprocal axes of the conventional cell."], "caution": "Some of these results are doubtful; see the notes after them.", "values": {"band_gap_eV": 0.33, "gap_type": "indirect", "valence_top_at": "near k = (0.4, 0.39, 0.39)", "conduction_bottom_at": "near k = (0.53, 0.49, 0.48)", "least_direct_gap_eV": 0.36, "least_direct_gap_at": "near k = (0.51, 0.5, 0.48)", "band_gap_with_spin_orbit_eV": 0.0}, "structure": {"cell": {"a": 7.907}, "sites": [["Sr", "4a", 0, 0, 0], ["Ca", "4b", 0.5, 0.5, 0.5], ["Hg", "4c", 0.25, 0.25, 0.25], ["Pb", "4d", 0.75, 0.75, 0.75]], "relaxed_in": "r²SCAN", "starting_structure": "a calculated one from the Alexandria database"}, "ground_state": {"method": "r²SCAN", "program": "dft", "energy_above_hull_meV_per_atom": 8, "band_gap_eV": 0.3, "band_gap_with_spin_orbit_eV": 0.0, "magnetic_order": "none"}, "notes_on_the_results": {"notes": ["At their nearest, the two edges' k-points lie 0.15 Å⁻¹ apart.", "With the coupling, any gap is under 0.05 eV."]}, "run_times": {"this_property": ["HSE06 single point with band energies, 5 runs (4 atoms, 5×5×5 k-mesh): from 17 s (bands at 6 k-points) to 22 s (bands at 15 k-points) on 16 vCPUs (Intel Xeon), summing to 95 s.", "HSE06+SOC single point with band energies, 3 runs (4 atoms, 5×5×5 k-mesh): from 2.0 min (bands at 15 k-points) to 3.9 min (bands at 14 k-points) on 16 vCPUs (Intel Xeon), summing to 7.8 min.", "Together these used 2.5 vCPU-hours."]}}